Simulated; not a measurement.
{"material": "amorphous Sb₂₆Ge₈S₆₆", "family": "infrared chalcogenide glasses", "design": {"base": "S", "second": "Ge", "second_percent": 8, "third": "Sb", "third_percent": 26, "fourth": null, "fourth_percent": 0}, "nominal_atomic_percent": {"Ge": 8.0, "S": 66.0, "Sb": 26.0}, "method": "A learned potential (a NEP) cooled 6 melts of about 100 atoms (starting temperature 1200 K) at 0.7 K/ps, under 0.3 GPa, and another, PET-MAD, annealed them. r²SCAN+rVV10 then relaxed each glass's atoms and volume at 0 K. The melts were cooled under a load, which was chosen to bring six trial glasses near their measured densities. So fast a quench leaves more disorder than a real glass has, and the composition may really crystallise or unmix. The cells were relaxed in r²SCAN+rVV10 at one k-point, without spin, first by VASP and then more tightly by our DFT code, which moved a cell's atoms by up to 1.26 Å. The density, the neighbours, the spectrum and HSE06's levels are our DFT code's, of the cells as it left them. The moduli, the formation energy and any dielectric constant are VASP's, of the cells as VASP had left them. A cell counts as relaxed if no force is over 0.15 eV/Å. A learned potential proposes how the ions follow a strain or a field, and directions in which it slides are pinned. That can leave one cell's modulus a fifth too high. The moduli are Voigt's averages, an upper bound. Neighbours are counted within 0.4 Å of the sum of their covalent radii but not across four-membered rings, and their means are over the atoms. The mean bond length averages each kind of bond's median. The formation energy is from the elements' crystals and molecules, whose runs had their own cutoff and k-meshes, with no correction. The electrons' responses are plain r²SCAN's. The spectrum is our DFT code's, of independent electrons on a 2×2×2 mesh, with the empty bands raised by HSE06's shift. Tauc's line is fitted where α is 100,000 to 400,000 per cm. The index is at 1550 nm, from that spectrum alone. The index leaves out the defects' absorption, below the Tauc gap or under 0.25 eV in r²SCAN. From that cut up to the foot of the range of Tauc's fit, or to 0.2 eV above the cut if that is higher, ε₂ is capped by a curve of Tauc's form, (1 − cut/E)², which is scaled to meet the spectrum there, so that ε₂ falls to zero with no step. That shape is a choice. The index's standard error holds the cut and the cap still. A nearly gapless cell's index can be a fifth from the others'. The gap between a cell's HSE06 levels is left out where its gap at Γ in r²SCAN+rVV10 is under 0.25 eV, as such a cell may have a lower state with spin. In plain r²SCAN the mean gap of the cells whose HSE06 gaps are given is 0.48 eV at Γ, but 0.39 eV on the spectrum's mesh, so a gap at Γ can overstate a cell's band gap.", "check_against_measurements": {"summary": "Against measurements on chalcogenide films and glasses, this method's mean error, and its root-mean-square error in a change, were: density 3% low and 4% (32 cases, and 1 with no value); Young's modulus 14% low and 20% (32 cases); index 7% high and 11% (18 cases); dielectric constant κ 4% high and 24% (8 cases, and 2 with no value); Tauc gap 22% low and 29% (27 cases). Over amorphous materials of all sorts, they were 1% high and 2% for 50 bond lengths, and 1% high and 13% for 53 coordination numbers. Between like materials the Tauc gap did no better than predicting no change. There were too few cases to judge dielectric constant κ. No formation energy or thermal conductivity was compared. The check didn't have the cap on the spectrum, or our DFT code's relaxation, spectra and levels, so the errors with those are untested.", "properties": {"density": {"bar": "met", "least_change_taken_as_resolved": "10%"}, "Young's modulus": {"bar": "missed, with an error in a change of 20%, against a bar of 13% and 44% for predicting no change", "least_change_taken_as_resolved": "22%"}, "refractive index": {"bar": "missed, with an error in a change of 11%, against a bar of 3.5% and 22% for predicting no change", "least_change_taken_as_resolved": "13%"}, "mean bond length": {"bar": "missed, with an error in a change of 2.7% among films, against a bar of 2% and 22% for predicting no change", "least_change_taken_as_resolved": "4%"}, "mean coordination number": {"bar": "missed, with an error in a change of 13% (15% among films), against a bar of 10% and 69% for predicting no change", "least_change_taken_as_resolved": "17%"}}, "failed": {"Tauc gap, between like materials": "an error in a change of 29%, against a bar of 9% and 24% for predicting no change"}}, "density_g_per_cm3": {"mean": 3.527, "standard_error": 0.036, "cells": 6}, "youngs_modulus_gpa": null, "refractive_index": {"mean": 2.473, "standard_error": 0.021, "cells": 6}, "static_dielectric_constant": {"mean": 13.531, "standard_error": 0.872, "cells": 2}, "tauc_gap_ev": {"mean": 2.078, "standard_error": 0.046, "cells": 6}, "mean_coordination": {"mean": 2.51, "standard_error": 0.022, "cells": 6}, "mean_bond_length_angstrom": {"mean": 2.393, "standard_error": 0.003, "cells": 6}, "formation_energy_ev_per_atom": {"mean": -0.184, "standard_error": 0.005, "cells": 6}, "reuss_lower_bound_on_youngs_modulus_gpa": null, "neighbours": {"Ge": {"S": {"number": 4.0, "median_distance_angstrom": 2.224}}, "S": {"Ge": {"number": 0.485, "median_distance_angstrom": 2.224}, "S": {"number": 0.237, "median_distance_angstrom": 2.047}, "Sb": {"number": 1.298, "median_distance_angstrom": 2.488}}, "Sb": {"S": {"number": 3.295, "median_distance_angstrom": 2.488}}}, "spectrum": {"note": "Near and below the gap it includes the defect states that so fast a quench leaves. There one cell's transition can dominate, and so coarse a mesh can exaggerate it.", "photon_energy_ev": [1.1, 1.6, 2.1, 2.6, 3.1, 3.6, 4.1, 4.6, 5.1], "epsilon_2": [1.24, 1.178, 1.143, 1.508, 3.403, 5.797, 7.529, 8.415, 8.425]}, "each_cells_hse06_gap_between_levels_at_gamma_ev": [1.203, null, 1.112, 0.374, 0.721, 0.591], "hse06_shift_of_the_spectrum_ev": 0.476, "each_cells_refractive_index": [2.453, 2.468, 2.529, 2.478, 2.521, 2.387], "notes_on_the_results": {"why_null": "Values of youngs_modulus_gpa and reuss_lower_bound_on_youngs_modulus_gpa that aren't known to be sound are left out.", "remarks": ["Cell 2 gave no response to a field. As VASP had left it, its gap in r²SCAN is under 0.25 eV, which is too narrow for a finite field.", "Cell 4 gave no response to a field. As VASP had left it, its gap in r²SCAN is under 0.25 eV, which is too narrow for a finite field.", "Cell 5 gave no elastic constants. The learned potential, which proposes the ions' moves, kept sliding into other minima.", "HSE06's highest filled and lowest empty levels at Γ may be a defect's.", "HSE06's shift is how much further apart it puts the six levels on each side of the gap, on average, than r²SCAN does.", "Tauc's line is fitted to the cells' mean r²SCAN spectrum of independent electrons, raised by HSE06's shift, where α is 100,000 to 400,000 cm⁻¹.", "The cells that have a spectrum have a mean density of 3.527 g/cm³.", "The index depends on the place and the shape of its cut. With a linear ramp from 0.2 eV below the cut to 0.2 eV above it, in place of the cap, it would be 2.499."]}, "run_times": ["melt and quench on a learned NEP in LAMMPS, and an anneal on PET-MAD-S 1.6, 6 runs (100 atoms): 1,486 to 1,521 s each on 4 vCPUs (AMD EPYC).", "r²SCAN+rVV10 relaxation in our DFT code, 6 runs (100 atoms): 33 to 125 s each on 8 vCPUs (AMD EPYC, Intel Xeon).", "r²SCAN optical spectrum and HSE06 levels in our DFT code, 6 runs (100 atoms): 70 to 110 s each on 16 vCPUs (AMD EPYC, Intel Xeon)."]}